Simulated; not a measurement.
{"formula": "CoRh3Pt", "space_group": "Cmcm", "property": "relaxed structure and formation energy", "method": {"name": "r²SCAN", "program": "dft", "known_error": "On magnetic metals in our tests, it missed measured formation enthalpies by 0.08 eV per atom and volumes by 2% on average. Its competing phases and elements may have used any of our builds. Put on one zero, their energies agreed within 0.13 meV per atom in nine of ten, but about one magnetic run in fifty ended in another state."}, "notes": ["A learned potential took the relaxation's first steps, and DFT finished it. No distortion of lower symmetry was looked for, except any that an order of spins or orbitals brings, so the crystal may be unstable against one.", "The values with spin–orbit coupling rest on a further run, with no atom moved and the spins started along c. All the others leave it out.", "The hull is built from a list of measured and predicted phases of these elements, in the same method. Most of those were relaxed by a learned potential and then loosely by DFT, which in a few left the potential's cell as it was.", "In our tests the cohesive energies of 22 transition metals missed by 0.4 eV per atom on average, and a compound carries its elements' errors in proportion.", "The states at the Fermi level are averaged over about 0.1 eV.", "A label such as Rh1 counts that element's sites, in the structure's order.", "The formation energy is relative to ferromagnetic fcc Co (lower in r²SCAN than its usual form), fcc Rh and fcc Pt.", "Our list of phases has no other structure of this formula, so none was compared.", "r²SCAN puts the magnetic metals Cr, Fe and Co too low in energy beside many of their compounds, so one that has been made can seem unstable, most of all where that element is among its competing phases. In our tests, the formation energies of CoSb, Co₂P, Zr₂Co, HfCo₂, FeGe, FeSi and Cr₃Si lay about 0.1 to 0.2 eV per atom above measured ones, but those of Pt's alloys with Cr or Fe (CrPt₃, FePt, FePt₃ and Fe₃Pt) lay about as far below.", "The magnetic orders were compared without spin–orbit coupling, which is strong on Rh, and can change which is lowest.", "r²SCAN can give a metal moments that are too large, or that the real one lacks, and can choose the wrong order."], "structure": {"cell": {"a": 3.816, "b": 18.654, "c": 3.824}, "sites": [["Co", "4c", 0, 0.2502, 0.25], ["Rh", "4c", 0, 0.0523, 0.25], ["Rh", "4c", 0, 0.6572, 0.25], ["Rh", "4c", 0, 0.8423, 0.25], ["Pt", "4c", 0, 0.4472, 0.25]], "relaxed_in": "r²SCAN", "before_relaxation": {"source": "a calculated one from the Alexandria database", "space_group": "Cmcm", "cell": {"a": 3.844, "b": 18.794, "c": 3.846}, "sites": [["Co", "4c", 0, 0.2503, 0.25], ["Rh", "4c", 0, 0.0528, 0.25], ["Rh", "4c", 0, 0.6572, 0.25], ["Rh", "4c", 0, 0.8421, 0.25], ["Pt", "4c", 0, 0.447, 0.25]]}}, "values": {"formation_energy_eV_per_atom": -0.003, "energy_above_hull_meV_per_atom": 52, "cohesive_energy_eV_per_atom": 5.35, "band_gap_eV": 0.0, "states_at_fermi_level_per_eV_per_atom": 1.28, "unenhanced_sommerfeld_coefficient_mJ_per_K2_per_mol_of_atoms": 3.01, "density_g_per_cm3": 13.73, "volume_Å3_per_atom": 13.61, "magnetic_order": "antiferromagnetic", "kind_of_order_is_decided_in_this_method": true, "net_moment_μB_per_formula_unit": 0.0, "formation_energy_with_spin_orbit_eV_per_atom": -0.006, "band_gap_with_spin_orbit_eV": 0.0, "states_at_fermi_level_with_spin_orbit_per_eV_per_atom": 1.27, "dimensions_of_bonding": 3, "is_polar": false, "nearest_neighbours_Å": {"Co–Rh": 2.57, "Rh–Pt": 2.7}, "neighbours": {"Co": "8 Rh (2 at 2.57 and 6 at 2.58 Å) and 4 Co at 2.70 Å [cuboctahedron]", "Rh1": "6 Pt (4 at 2.70 and 2 at 2.74 Å) and 6 Rh (4 at 2.73 and 2 at 2.74 Å) [cuboctahedron]", "Rh2": "4 Co at 2.58 Å, 6 Rh (4 at 2.70 and 2 at 2.73 Å) and 2 Pt at 2.73 Å [cuboctahedron]", "Rh3": "4 Co (2 at 2.57 and 2 at 2.58 Å), 6 Rh (4 at 2.70 and 2 at 2.74 Å) and 2 Pt at 2.73 Å [cuboctahedron]", "Pt": "10 Rh (4 at 2.70, 4 at 2.73 and 2 at 2.74 Å) and 2 Pt at 2.75 Å [cuboctahedron]"}, "shortest_distances_of_other_pairs_Å": {"Co–Pt": 3.67}, "lowest_mixture_of_other_formulas": [{"formula": "Rh", "share_of_atoms": 0.6}, {"formula": "CoPt2", "space_group": "I4/mmm", "share_of_atoms": 0.24, "formation_energy_eV_per_atom": -0.152, "structure_is_from": "Alexandria"}, {"formula": "Co3Pt", "space_group": "P6_3/mmc", "share_of_atoms": 0.16, "formation_energy_eV_per_atom": -0.117, "structure_is_from": "the Materials Project"}], "energy_above_that_mixture_meV_per_atom": 52}, "run_times": {"relaxation_and_ground_state": ["The learned potential PET-OMat, first guess at the structure, which DFT may not use (10 atoms): 9 s on 4 vCPUs (AMD EPYC).", "r²SCAN single point, 6 runs (10 atoms): from 14 s (360 k-points, light settings) to 48 s (360 k-points, spin-polarised, light settings) on 4 vCPUs (AMD EPYC), summing to 2.9 min.", "r²SCAN single point, 9 runs (spin-polarised): from 23 s (20 atoms, 180 k-points, light settings) to 57 s (20 atoms, 192 k-points, light settings) on 16 vCPUs (AMD EPYC), summing to 5.5 min.", "r²SCAN relaxation, 4 runs (spin-polarised): from 20 s (10 atoms, 320 k-points, 5 steps) to 52 s (20 atoms, 320 k-points, 5 steps) on 16 vCPUs (AMD EPYC), summing to 2.3 min.", "r²SCAN single point (20 atoms, 324 k-points, spin-polarised): 7.7 min on 16 vCPUs (AMD EPYC).", "r²SCAN single point with band energies (20 atoms, 324 k-points, bands at 186 k-points, spin-polarised): 70 s on 16 vCPUs (AMD EPYC).", "r²SCAN single point with density of states (20 atoms, 98 k-points, 784-point k-mesh for the density of states, spin-polarised): 46 s on 16 vCPUs (AMD EPYC).", "r²SCAN+SOC single point with density of states (20 atoms, 98 k-points, 784-point k-mesh for the density of states): 3.6 min on 16 vCPUs (AMD EPYC).", "Together these used 5.8 vCPU-hours."]}}